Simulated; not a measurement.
{"reaction": "[Co(H₂O)₆]³⁺ + CH₂N₅⁻ ⇌ [Co(CH₂N₅)(H₂O)₅]²⁺ + H₂O", "what": "Binding of CH₂N₅⁻, to give Co(III) with 1 × 5-aminotetrazolate, at a net charge of +2", "ligand": {"name": "5-aminotetrazolate", "as_a_neutral_molecule": "CH₃N₅", "SMILES_without_its_movable_protons,_and_with_its_donors_numbered": "Nc1[n-:1][n:2][n:3][n:4]1"}, "about": "An equilibrium in water at 25 °C and infinite dilution, of the sort that decides what wet etches, cleans and polishes dissolve and keep in solution. A complex here has one central atom, and is given in its lowest form found, with whatever number of bound waters that has. Ions and ligands are crossed to fill series, so many of these species would really precipitate, polymerise or react further, or form too slowly to be seen, and none of that is considered.", "series": ["Binding of CH₂N₅⁻, to give M(III) with 1 × 5-aminotetrazolate, at a net charge of +2", "Binding of L, with a charge of −1, to give Co(III) with 1 × L, at a net charge of +2", "Binding of CH₂N₅⁻, to give Co(III) with n × 5-aminotetrazolate, at a net charge of +3 − n"], "method": {"solvent": "There are two models of the water, both inside a continuum. The fuller one gives each solute 12 explicit outer waters, beyond any that are bound to its centre. The other has no outer waters. The continuum has no hydrogen bonds, and hydrates small or highly charged ions too weakly, so without outer waters a reaction that neutralises charge is often too favourable by many powers of ten.", "structures": "The learned potential OrbMol-v2, with a cheap continuum and corrections from DFT, searched the number of bound waters, the donors, the protons' places, the shape and the conformation. The lowest forms were then relaxed in B3LYP-D4 by PySCF, in C-PCM water with SMD's radii, with def2-SVP on H to F, def2-TZVP on heavier atoms (less the main groups' f functions), and diffuse functions on N, chalcogens and halogens. They were ranked by their free energy in ωB97M-V, the main method, less 8 kJ/mol for each bound water, which is our estimate of its gain from outer waters. The lowest was given outer waters, as were any close second and any likely form with one or two more bound waters, which may last only among outer ones. The lowest of those was then taken, by that method and the potential's vibrations, or by DFT's own where those were in doubt. It's used in every method. The model with no outer waters uses the form from which that cluster was begun, which needn't be its own lowest. Except under its clusters, a species is described below as it is with no outer waters.", "outer_waters": "The learned potential searched about 250 arrangements of the outer waters on that form, and B3LYP-D4 relaxed the whole of the likeliest cluster in which the solute keeps its protons and ligands. Its vibrations are from one-sided differences of DFT's forces, less the potential's estimate of their anharmonic error. A solute X has the chemical potential of X(H₂O)₁₂, less that of (H₂O)₁₂ at a twelfth of the liquid's concentration. One minimum so stands for the liquid's many arrangements. Bound waters may come off as it relaxes, which leaves more than 12 outer ones, and those further ones are subtracted at water's own chemical potential. The solute's conformation isn't searched again among the waters, so it may keep an inner hydrogen bond that they would really open. A free ligand, or an ion with only water's ligands, usually has the mean of two or three independent searches. Any CCSD(T) value with outer waters is ωB97M-V's, plus what CCSD(T) changes in the reaction without them, in which each proton is for this counted as H₃O⁺ less H₂O. There is none if a species has another form among the waters.", "free_energies": "All methods share the terms for nuclear motion: a rigid rotor with B3LYP-D4's unscaled harmonic vibrations, from differences of its forces, with Grimme's free-rotor entropy for modes under about 100 cm⁻¹. Small imaginary wavenumbers, which waters' nearly free turns often give, count as real. The terms include the spin's multiplicity and the symmetry number, which for a complex and its clusters is that of its donors on the nearest ideal polyhedron, halved if it's chiral and its ligand isn't. A linear complex has the whole molecule's, if that is larger. Other forms, conformers and orbital degeneracy aren't counted. Solutes are at 1 mol/L, and water is the pure liquid.", "stand_ins": "So it searched again, with a closed-shell element standing in for the centre, for the forms of [Co(CH₂N₅)(H₂O)₅]²⁺. DFT relaxed both results with the real element, and the second was taken if it was clearly lower or a new form.", "energies": "Final energies are single points by PySCF, in the def2-TZVPD basis with density fitting, in SMD's continuum of water at 25 °C, with SMD18's radii for Br and I and at least 2 Å for each metal. Elements past Kr have def2's scalar-relativistic core potentials, and there is no other relativity, no spin–orbit coupling and no counterpoise correction. The second continuum is C-PCM, with 1.2 times the van der Waals radii (1.32 Å for H, and at least 2.4 Å for metals) and no surface tensions. The values in a vacuum are on the same structures. There most ions with two or more negative charges don't bind their last electrons, which only the basis holds in. Open shells are unrestricted. Several fillings of the centre's open shell were tried where its levels lie close. ", "water": "With outer waters, a water molecule's chemical potential is the step from (H₂O)₁₂ to (H₂O)₁₃, by the means of about 16 searches of each. Without them, it's that of one molecule in the continuum, at 55.34 mol/L.", "properties": "Charges, spins and Wiberg's bond orders are of ωB97M-V's orbitals in SMD, in intrinsic atomic orbitals that are built on the free atoms' Hartree–Fock orbitals. The frontier levels are that calculation's too, where the lowest empty one is often a diffuse state, and the dipole is about the centre of mass.", "tests": "Of 464 species that were searched again with twice the starts, 13 came out over 14 kJ/mol lower with outer waters, which is 2.5 powers of ten in a constant, and 13 as much higher. The largest fall was 25 kJ/mol. Of 925 searches of outer waters on ions that had several, 1 ended over 25 kJ/mol above their middle one, or the lower of two. Such a stray is left out, but wouldn't be noticed in a complex with a ligand, which nearly always has only one. In 189 reactions with no outer waters, ωB97M-V/def2-QZVPPD was 2.9 kJ/mol from the main method on average (4.2% of their free energies' mean size). In 189 reactions with no outer waters, ωB97M-V by Psi4 was 0.9 kJ/mol from the main method on average (1.3% of their free energies' mean size).", "runs": "The runs below include those on rival forms, whose warnings needn't apply to the forms that are used."}, "doubts": ["Some of these results are doubtful; see the notes after them."], "results": [{"model": "with 12 outer waters", "equation": "[Co(H₂O)₆]³⁺ + CH₂N₅⁻ ⇌ [Co(CH₂N₅)(H₂O)₅]²⁺ + H₂O", "known_error": "Against 553 binding constants that were measured, or follow from measured constants, ωB97M-V's values with 12 outer waters were 2.5 powers of ten off on average (50% of their mean size), with a mean error of +1.8. The other methods' average misses were: PBE0-D3(BJ) 3.3, r²SCAN-D4 2.9, CCSD(T) 2.5 (on 131). Between like-charged cases that differ only in the ion or the ligand, the 2741 changes were off by 67% of their measured mean size, and 92% of the 1754 of a power of ten or more had the right sign. Within one oxidation state, the 2708 changes were off by 67% of their measured mean size, and 92% of the 1736 of a power of ten or more had the right sign. The check of ωB97M-V, whose marks were 2 powers of ten, 50% and 85%, was missed. For the 270 with a ligand that we class, like this one, as binding by one donor, the mean error was +0.3, with a standard deviation of 1.9. For the 51 with this case's charges, the mean error was +0.3, with a standard deviation of 2.1. For the 2 with this ion, the mean error was +4.0. Too few have this ligand to give an error for those.", "scatter": "Independent searches of one solute's outer waters scatter by about 6 kJ/mol, which here is a standard deviation of about 1.3 in the value.", "log₁₀ K of binding": {"ωB97M-V": 10.9, "PBE0-D3(BJ)": 14.3, "r²SCAN-D4": 1.3}, "agreement": "The 3 methods agree in sign, and span 13.0, or 119% of ωB97M-V's value. They share the structures and the model of the water, whose errors aren't in that spread."}, {"model": "with no outer waters", "equation": "[Co(H₂O)₆]³⁺ + CH₂N₅⁻ ⇌ [Co(CH₂N₅)(H₂O)₅]²⁺ + H₂O", "known_error": "Against 553 binding constants that were measured, or follow from measured constants, ωB97M-V's values with no outer waters were 9.3 powers of ten off on average (185% of their mean size), with a mean error of +9.3. The other methods' average misses were: PBE0-D3(BJ) 10.0, r²SCAN-D4 10.1, LC-ωPBE-D3(BJ) 10.4, CCSD(T) 9.1 (on 188). Between like-charged cases that differ only in the ion or the ligand, the 2741 changes were off by 121% of their measured mean size, and 93% of the 1754 of a power of ten or more had the right sign. Within one oxidation state, the 2708 changes were off by 120% of their measured mean size, and 93% of the 1736 of a power of ten or more had the right sign. The check of ωB97M-V, whose marks were 2 powers of ten, 50% and 85%, was missed. For the 270 with a ligand that we class, like this one, as binding by one donor, the mean error was +6.9, with a standard deviation of 5.1. For the 51 with this case's charges, the mean error was +10.5, with a standard deviation of 5.4. For the 2 with this ion, the mean error was +27.5. Too few have this ligand to give an error for those.", "log₁₀ K of binding": {"ωB97M-V": 27.0, "PBE0-D3(BJ)": 31.2, "r²SCAN-D4": 18.5, "LC-ωPBE-D3(BJ)": 26.8}, "agreement": "The 4 methods agree in sign, and span 12.7, or 47% of ωB97M-V's value. They share the structures and the model of the water, whose errors aren't in that spread.", "in_another_continuum": {"ωB97M-V in C-PCM": 38.7}}], "free_energy's_parts_kJ_per_mol": {"ωB97M-V energy in a vacuum": -1489.5, "ωB97M-V SMD solvation": 1359.1, "B3LYP-D4 nuclear motion, with spin and symmetry": -23.6, "total with no outer waters": -154.1, "ωB97M-V change to the model with outer waters": 91.6, "total with 12 outer waters": -62.5}, "species": [{"species": "[Co(H₂O)₆]³⁺", "spin": "singlet", "spins_tried": ["singlet", "quintet"], "coordination_number": 6, "shape": "octahedral", "bonds_to_the_centre": [{"donor": "H₂O", "B3LYP-D4_lengths_Å": [1.91, 1.91, 1.911, 1.911, 1.911, 1.911], "ωB97M-V_bond_orders": [0.37, 0.37, 0.37, 0.37, 0.37, 0.36]}], "ωB97M-V_charges_e": {"Co": 1.54, "H₂O, on average": 0.24}, "most_positive_proton": {"on": "O", "ωB97M-V_charge_e": 0.46, "B3LYP-D4_bond_length_Å": 0.976}, "ωB97M-V_levels_eV": {"highest filled": -13.419, "lowest empty": -1.628}, "ωB97M-V_dipole_D": 0.04, "ωB97M-V_SMD_solvation_energy_kJ_per_mol": -2060.3, "B3LYP-D4_zero_point_energy_kJ_per_mol": 414.8, "B3LYP-D4_symmetric_stretch_of_the_bonds_to_the_centre_cm⁻¹": 479, "symmetry_number": 24, "searched": {"relaxations by the learned potential": 660, "constitutions ranked by DFT": 13, "forms that DFT began to relax": 17}, "other_forms": [{"form": "[Co(H₂O)₆]³⁺", "spin": "quintet", "shape": "octahedral", "donors": {"H₂O": 6}, "free_energy_above_it_with_no_outer_waters_kJ_per_mol": {"ωB97M-V": 48.0, "PBE0-D3(BJ)": 7.3, "r²SCAN-D4": 40.2, "LC-ωPBE-D3(BJ)": 44.9}}], "its_clusters_with_outer_waters": [{"hydrogen_bonds_given_to_the_outer_waters": 12, "hydrogen_bonds_taken_from_them": 1, "ωB97M-V_charge_on_them_e": 1.0, "B3LYP-D4_bonds_to_the_centre_Å": {"H₂O": [1.903, 1.908, 1.917, 1.922, 1.932, 1.935]}, "ωB97M-V_chemical_potential_less_that_with_no_outer_waters_kJ_per_mol": -106.9}, {"hydrogen_bonds_given_to_the_outer_waters": 12, "hydrogen_bonds_taken_from_them": 2, "ωB97M-V_charge_on_them_e": 1.0, "B3LYP-D4_bonds_to_the_centre_Å": {"H₂O": [1.906, 1.911, 1.916, 1.928, 1.935, 1.939]}, "ωB97M-V_chemical_potential_less_that_with_no_outer_waters_kJ_per_mol": -105.2}, {"hydrogen_bonds_given_to_the_outer_waters": 12, "hydrogen_bonds_taken_from_them": 0, "ωB97M-V_charge_on_them_e": 1.06, "B3LYP-D4_bonds_to_the_centre_Å": {"H₂O": [1.906, 1.91, 1.916, 1.918, 1.925, 1.927]}, "ωB97M-V_chemical_potential_less_that_with_no_outer_waters_kJ_per_mol": -120.7}]}, {"species": "CH₂N₅⁻", "spin": "singlet", "most_positive_proton": {"on": "N", "ωB97M-V_charge_e": 0.323, "B3LYP-D4_bond_length_Å": 1.018}, "ωB97M-V_most_negative_donor's_charge_e": -0.46, "ωB97M-V_levels_eV": {"highest filled": -8.246, "lowest empty": 1.527}, "ωB97M-V_dipole_D": 6.86, "ωB97M-V_SMD_solvation_energy_kJ_per_mol": -283.6, "B3LYP-D4_zero_point_energy_kJ_per_mol": 131.9, "symmetry_number": 1, "searched": {"relaxations by the learned potential": 176, "constitutions ranked by DFT": 1, "forms that DFT began to relax": 3}, "its_clusters_with_outer_waters": [{"hydrogen_bonds_given_to_the_outer_waters": 1, "hydrogen_bonds_taken_from_them": 5, "ωB97M-V_charge_on_them_e": -0.41, "ωB97M-V_chemical_potential_less_that_with_no_outer_waters_kJ_per_mol": 4.0}, {"hydrogen_bonds_given_to_the_outer_waters": 1, "hydrogen_bonds_taken_from_them": 6, "ωB97M-V_charge_on_them_e": -0.39, "ωB97M-V_chemical_potential_less_that_with_no_outer_waters_kJ_per_mol": 0.6}, {"hydrogen_bonds_given_to_the_outer_waters": 2, "hydrogen_bonds_taken_from_them": 6, "ωB97M-V_charge_on_them_e": -0.38, "ωB97M-V_chemical_potential_less_that_with_no_outer_waters_kJ_per_mol": 3.7}]}, {"species": "[Co(CH₂N₅)(H₂O)₅]²⁺", "spin": "quintet", "spins_tried": ["singlet", "quintet"], "ωB97M-V_⟨S²⟩": 6.016, "coordination_number": 6, "shape": "octahedral", "opposite_each_other": ["H₂O and H₂O", "H₂O and H₂O", "H₂O and ring N (like atom 1) of CH₂N₅"], "bonds_to_the_centre": [{"donor": "ring N (like atom 1) of CH₂N₅", "B3LYP-D4_lengths_Å": [2.127], "ωB97M-V_bond_orders": [0.19]}, {"donor": "H₂O", "B3LYP-D4_lengths_Å": [2.099, 2.107, 2.112, 2.132, 2.169], "ωB97M-V_bond_orders": [0.17, 0.17, 0.16, 0.16, 0.14]}], "ωB97M-V_charges_e": {"Co": 1.43, "CH₂N₅": 0.07, "H₂O, on average": 0.1}, "ωB97M-V_spin_on_the_centre": 2.8, "most_positive_proton": {"on": "O", "ωB97M-V_charge_e": 0.44, "B3LYP-D4_bond_length_Å": 0.972}, "ωB97M-V_levels_eV": {"highest filled": -9.829, "lowest empty": -2.794}, "ωB97M-V_dipole_D": 20.7, "ωB97M-V_SMD_solvation_energy_kJ_per_mol": -954.1, "B3LYP-D4_zero_point_energy_kJ_per_mol": 460.9, "symmetry_number": 4, "searched": {"relaxations by the learned potential": 660, "constitutions ranked by DFT": 63, "forms that DFT began to relax": 27}, "other_forms": [{"form": "[Co(CH₂N₅)(H₂O)₅]²⁺", "spin": "quintet", "shape": "octahedral", "donors": {"ring N (like atom 2) of CH₂N₅": 1, "H₂O": 5}, "free_energy_above_it_with_no_outer_waters_kJ_per_mol": {"ωB97M-V": -1.4, "PBE0-D3(BJ)": -1.5, "r²SCAN-D4": -9.0, "LC-ωPBE-D3(BJ)": -2.1}}, {"form": "[Co(CH₃N₅)(OH)(H₂O)₄]²⁺", "spin": "singlet", "shape": "octahedral", "donors": {"ring N (like atom 1) of CH₃N₅": 1, "H₂O": 4, "OH": 1}, "the_ligands'_movable_protons_are_on": {"ring N (like atom 1)": 1}, "free_energy_above_it_with_no_outer_waters_kJ_per_mol": {"ωB97M-V": 42.6, "PBE0-D3(BJ)": 53.4, "r²SCAN-D4": -20.7, "LC-ωPBE-D3(BJ)": 23.8}}], "B3LYP-D4_harmonic_wavenumbers_cm⁻¹": "97i 36 50 67 84 92 101 120 125 133 143 148 152 163 176 185 209 248 276 286 308 315 331 343 370 393 397 410 436 494 546 554 583 584 588 612 649 747 774 781 958 973 1082 1111 1265 1343 1439 1508 1576 1578 1580 1582 1587 1663 3300 3563 3734 3746 3747 3748 3751 3809 3824 3825 3825 3826", "B3LYP-D4_atoms_Å": "Co 0.000 0.000 0.000; N -2.430 -1.051 -2.429; C -1.817 0.090 -2.648; N -0.818 0.615 -1.864; N -0.477 1.735 -2.423; N -1.239 1.924 -3.543; N -2.062 0.940 -3.695; H -2.118 -1.638 -1.637; H -3.167 -1.369 -3.062; O 0.729 1.936 0.401; O -0.795 -1.990 -0.338; O -1.788 0.414 1.019; O 0.836 -0.552 1.881; O 1.793 -0.514 -0.992; H 1.280 2.034 1.195; H 1.212 2.379 -0.316; H -0.158 -2.612 -0.729; H -1.134 -2.429 0.461; H -2.574 -0.087 0.749; H -1.755 0.357 1.988; H 0.539 -1.404 2.241; H 1.806 -0.580 1.921; H 1.725 -1.126 -1.743; H 2.518 -0.849 -0.440", "forms_compared_with_outer_waters": {"about": "Each is from its own search, and as DFT left it. Their free energies are by ωB97M-V and the learned potential's vibrations, and are unsure by about 10 kJ/mol. ", "forms": [{"form": "[Co(CH₂N₅)(H₂O)₅]²⁺", "spin": "quintet", "shape": "octahedral", "donors": {"ring N (like atom 1) of CH₂N₅": 1, "H₂O": 5}, "free_energy_kJ_per_mol": 0}, {"form": "[Co(CH₂N₅)(H₂O)₅]²⁺", "spin": "quintet", "shape": "octahedral", "donors": {"ring N (like atom 2) of CH₂N₅": 1, "H₂O": 5}, "free_energy_kJ_per_mol": 4}, {"form": "[Co(CH₃N₅)(OH)(H₂O)₄]²⁺", "spin": "singlet", "shape": "octahedral", "donors": {"ring N (like atom 1) of CH₃N₅": 1, "H₂O": 4, "OH": 1}, "the_ligands'_movable_protons_are_on": {"ring N (like atom 1)": 1}, "free_energy_kJ_per_mol": 23}]}, "its_clusters_with_outer_waters": [{"hydrogen_bonds_given_to_the_outer_waters": 10, "hydrogen_bonds_taken_from_them": 3, "ωB97M-V_charge_on_them_e": 0.54, "B3LYP-D4_bonds_to_the_centre_Å": {"ring N (like atom 1) of CH₂N₅": [2.212], "H₂O": [2.059, 2.108, 2.145, 2.155, 2.183]}, "ωB97M-V_chemical_potential_less_that_with_no_outer_waters_kJ_per_mol": -25.6}], "the_first_cluster's_B3LYP-D4_atoms_Å": "Co 0.000 0.000 0.000; N -2.705 -1.031 -1.938; C -2.265 0.162 -2.271; N -1.180 0.782 -1.700; N -1.055 1.907 -2.328; N -2.040 2.019 -3.271; N -2.790 0.968 -3.249; H -2.172 -1.581 -1.222; H -3.516 -1.425 -2.420; O 0.919 1.903 0.368; O -0.926 -1.974 -0.106; O -1.719 0.458 1.130; O 1.174 -0.743 1.647; O 1.338 -0.684 -1.407; H 1.763 1.774 0.869; H 1.153 2.453 -0.421; H -0.256 -2.655 -0.363; H -1.291 -2.198 0.787; H -1.975 -0.291 1.717; H -1.598 1.264 1.682; H 0.710 -0.878 2.516; H 1.909 -0.108 1.835; H 2.091 -0.127 -1.756; H 1.581 -1.631 -1.393; O -0.424 1.497 4.752; H -0.508 2.005 3.910; H 0.335 1.888 5.211; O -4.318 -3.153 3.279; H -4.200 -4.078 3.550; H -4.706 -2.721 4.056; O 3.227 0.975 -2.268; H 3.877 0.966 -1.529; H 2.732 1.817 -2.189; O 1.445 3.144 -1.972; H 1.513 4.105 -2.070; H 0.536 2.895 -2.261; O 3.095 1.169 1.772; H 3.855 0.990 1.159; H 3.454 1.617 2.552; O 4.921 0.569 -0.105; H 4.988 -0.424 -0.125; H 5.830 0.901 -0.061; O -2.015 -1.959 2.354; H -2.818 -2.390 2.730; H -1.387 -1.797 3.094; O -0.815 2.738 2.331; H -0.139 2.658 1.616; H -1.211 3.617 2.241; O 2.727 -2.967 1.244; H 2.155 -2.191 1.470; H 2.816 -3.487 2.056; O 1.201 -3.432 -0.935; H 1.798 -3.510 -0.153; H 1.255 -4.271 -1.416; O -0.048 -1.075 4.028; H -0.174 -0.147 4.365; H 0.458 -1.547 4.706; O 4.949 -2.126 -0.142; H 4.167 -2.447 0.370; H 4.812 -2.456 -1.043"}], "notes_on_the_results": {"doubts": ["[Co(CH₂N₅)(H₂O)₅]²⁺: Its CH₂N₅ has a spin population of 1.0 in ωB97M-V, and so is largely a radical. The centre's oxidation state is only formal.", "[Co(CH₂N₅)(H₂O)₅]²⁺: In a cluster with outer waters: Its CH₂N₅ has a spin population of 1.0 in ωB97M-V, and so is largely a radical. The centre's oxidation state is only formal."]}, "run_times": ["a search by a learned potential (OrbMol-v2, with a cheap continuum), with single points by B3LYP-D4 in C-PCM water in PySCF, 5 runs (3 to 22 atoms): 18 to 264 s each on 8 vCPUs (AMD EPYC, Intel Xeon).", "relaxation of the likeliest forms by B3LYP-D4 in C-PCM water, in PySCF, 5 runs (19 to 24 atoms): 275 to 1,843 s each on 8 vCPUs (AMD EPYC, Intel Xeon).", "a search by a learned potential (OrbMol-v2, with a cheap continuum), with single points and forces by B3LYP-D4 in C-PCM water in PySCF, 2 runs (19 to 22 atoms): 164 to 207 s each on 8 vCPUs (AMD EPYC, Intel Xeon).", "relaxation of the likeliest forms by B3LYP-D4 in C-PCM water, in PySCF, 2 runs (3 to 8 atoms): 17 to 67 s each on 4 vCPUs (AMD EPYC).", "vibrations by B3LYP-D4 in C-PCM water, in PySCF, 2 runs (3 to 8 atoms): 5 to 66 s each on 4 vCPUs (AMD EPYC).", "def2-TZVPD single points in PySCF, in four functionals in SMD water, and in ωB97M-V also in C-PCM and a vacuum, 20 runs (3 to 24 atoms): 11 to 1,837 s each on 4 vCPUs (AMD EPYC, Intel Xeon).", "vibrations by B3LYP-D4 in C-PCM water, in PySCF, 5 runs (19 to 24 atoms): 277 to 1,335 s each on 16 vCPUs (AMD EPYC).", "a search of outer waters by a learned potential (OrbMol-v2, with a cheap continuum), 9 runs (44 to 60 atoms): 732 to 1,381 s each on 32 vCPUs (AMD EPYC).", "relaxation with outer waters by B3LYP-D4 in C-PCM water, in PySCF, 6 runs (44 to 55 atoms): 413 to 1,268 s each on 16 vCPUs (AMD EPYC, Intel Xeon).", "vibrations with outer waters by B3LYP-D4 in C-PCM water, in PySCF, 14 runs (44 to 60 atoms): 1,327 to 2,780 s each on 32 vCPUs (AMD EPYC, Intel Xeon).", "def2-TZVPD single points in PySCF, in three functionals in SMD water, 6 runs (44 to 55 atoms): 691 to 1,646 s each on 16 vCPUs (AMD EPYC, Intel Xeon).", "a search by a learned potential (OrbMol-v2, with a cheap continuum), with single points and forces by B3LYP-D4 in C-PCM water in PySCF, 2 runs (24 atoms): 637 to 1,481 s each on 16 vCPUs (AMD EPYC).", "a search by a learned potential (OrbMol-v2, with a cheap continuum and a closed-shell stand-in for the centre), with single points and forces by B3LYP-D4 in C-PCM water in PySCF (24 atoms): 1,576 s on 16 vCPUs (AMD EPYC).", "relaxation of the likeliest forms by B3LYP-D4 in C-PCM water, in PySCF, 2 runs (24 atoms): 431 to 2,951 s each on 16 vCPUs (AMD EPYC, Intel Xeon).", "relaxation with outer waters by B3LYP-D4 in C-PCM water, in PySCF, 3 runs (60 atoms): 2,000 to 3,228 s each on 32 vCPUs (AMD EPYC, Intel Xeon).", "def2-TZVPD single points in PySCF, in three functionals in SMD water, 3 runs (60 atoms): 1,379 to 1,887 s each on 32 vCPUs (AMD EPYC)."]}